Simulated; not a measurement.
{"formula": "Ti3MoB4", "space_group": "Pm", "property": "optical response and colour of a metal", "method": {"name": "r²SCAN", "program": "dft", "known_error": "In our tests on 21 metals, its reflectance near 633 nm missed the measured one by 4 percentage points in the median, but by 19 to 28 in copper, TiN and AuAl₂, and in an earlier test by 38 in VN."}, "notes": ["The spectrum is that of independent particles, without local fields or spin–orbit coupling. The free electrons' damping isn't calculated, but taken as 0.1 eV. The transitions between bands are smeared by 0.1 eV, and their lifetimes, which would smooth peaks and dips, are left out.", "A reflectance is a flat surface's at normal incidence, and the colour is that of its mirror reflection in daylight. They and ε are means over polarisations. The film is free-standing and has that mean ε, and the sunlight is AM1.5G. The sphere is far smaller than the wavelength, and a value for a range is a mean over photon energy.", "The lowest plasmon is taken as the first energy at which ε₁ rises through zero with an ε₂ under 2, or under 5 if that zero is sharp. The strongest peak of energy loss can lie far higher. Over 8 eV ε₁ often grazes zero, so the plasmon can be many eV wide, and another zero could have counted. Its energy hasn't been tested against measurement."], "structure": {"cell": {"a": 4.537, "b": 3.05, "c": 6.021, "beta": 90.36}, "sites": [["Ti", "1a", 0, 0, 0], ["Ti", "1a", 0.2609, 0, 0.4938], ["Ti", "1b", 0.5048, 0.5, 0.8478], ["Mo", "1b", 0.7561, 0.5, 0.3512], ["B", "1a", 0.4788, 0, 0.1414], ["B", "1a", 0.7769, 0, 0.6408], ["B", "1b", 0.2776, 0.5, 0.2014], ["B", "1b", 0.9811, 0.5, 0.701]], "relaxed_in": "r²SCAN", "starting_structure": "a calculated one from the Materials Project"}, "values": {"unscreened_plasma_energy_of_free_electrons_eV": 3.57, "least_unscreened_plasma_energy_over_polarisations_eV": 2.61, "polarisation_of_plasmon_and_onset": "in the direction in which the crystal conducts best", "lowest_plasmon_eV": 22.17, "interband_onset_eV": null, "reflectance_percent": {"450 nm": 48, "550 nm": 50, "633 nm": 52, "650 nm": 52}, "permittivity_at_633_nm": {"ε1": 7.7, "ε2": 22}, "interband_ε2": {"0.5 eV": 48, "0.75 eV": 30, "1 eV": 23, "1.25 eV": 22, "1.5 eV": 23, "2 eV": 22, "3 eV": 17, "5 eV": 11}, "colour_CIELAB": {"L*": 76, "a*": 0, "b*": 2, "C*": 2}, "sunlight_absorbed_by_an_opaque_piece_percent": 47, "daylight_through_a_10_nm_film_percent": 21, "width_of_hyperbolic_range_eV": 0.0, "absorption_of_a_small_sphere_in_water_um2_per_um3": {"400 to 700 nm": 12, "700 to 1350 nm": 4.8}, "mean_interband_ε2_from_800_to_2500_nm": 28}, "ground_state": {"method": "r²SCAN", "program": "dft", "energy_above_hull_meV_per_atom": 0, "magnetic_order": "none"}, "notes_on_the_results": {"notes": ["The free electrons' plasma energy is 3.57 eV (4.8 along b, 2.9 along a and 2.6 along c). The plasmon is given for light polarised in the direction in which the crystal conducts best. That polarisation's ε₁ first rises through zero at 1.29 eV, but with an ε₂ of 21 that is too damped to count as a plasmon. The lowest zero that is sharp, or has little loss, is the plasmon at 22.17 eV.", "For light polarised in the direction in which the crystal conducts best, the ε₂ of the transitions between bands is already over 1 at 0.3 eV, the lowest energy that is looked at, so no onset is given. A clear window, in which it stays under 1 just above the plasmon, is looked for only where the plasmon lies under 5 eV.", "The absorption of a small sphere of it in water has no strong, clear peak between 0.5 and 5 eV, but rises to 43 μm² per μm³ by 5 eV. The sphere's plasmon needs ε₁ near −3.5 and a small ε₂.", "From 3.65 eV to 4.89 eV, ε₁ is negative for one polarisation and positive for another, and that is the widest of several such stretches. But to count as hyperbolic it has to be larger in size than ε₂ in both, and no such range is 0.05 eV wide. Within that stretch it comes nearest at 4.28 eV, where ε is −1.8 + 13i at 15° from c and 2.6 + 11i along b."]}, "run_times": {"this_property": ["r²SCAN single point with independent-particle optics (8 atoms, 700 k-points, 49 empty bands, k·p interpolation between the k-points): 23 min on 4 vCPUs (AMD EPYC)."]}}